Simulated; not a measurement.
{"step": "NbBr5* + H* → NbBr4* + HBr*", "face": "NbSi₂(10-12)", "about": "Part of a network of reactions for the thermal atomic layer deposition of NbSi2 on itself. The slab was cut from the crystal at rev-vdW-DF2's lattice (a = 4.810, c = 6.607 Å), and is 7.6 Å thick, with its lowest 52% of atoms held and Si outermost. In rev-vdW-DF2 it had the lowest surface energy, by only 1 to 3%, of 24 endings of 6 low-index faces that aren't polar, each in its smallest cell, at chemical potentials midway between those of the film's equilibria with its two neighbouring solids. In rev-vdW-DF2's tests of this slab with Cl, CO and an adatom, a finer k-mesh than the energies' moved an energy of adsorption by up to 0.006 eV (0.5%), a wider cell (where the site was the same) by 0.01 eV (1.0%), and more held layers by 0.03 eV (2.5%), where the percentages are of those energies' mean size.", "method": "Plane-wave PAW DFT in our DFT code. rev-vdW-DF2 made the structures and vibrations, from starts that learned potentials proposed, and r²SCAN+rVV10, optB88-vdW and RPBE are single points on those structures. optB88-vdW is close kin to rev-vdW-DF2, so their agreement shows little, and RPBE has no dispersion, so it binds large fragments too weakly. A star marks what is adsorbed. Each fragment is alone in its cell on a clean face, where a film that grows is crowded and rough. Energies are electronic, with no zero-point energy unless they say so. The slab is Nb27Si60, with its lowest 45 atoms held, in a cell of 1.53 nm² by 25 Å, with a dipole correction. Its k-mesh is 2×2 shifted for structures and 3×3 shifted for energies, which are extrapolated from a Gaussian smearing of 0.2 eV. Each energy had a search for lower electronic states. rev-vdW-DF2's also tested for a magnet, and the other methods have spin only where it found one. Wavenumbers are with the slab held still, so by the reduced mass the stretch of a bond to one of its atoms is too low, by up to about half where that atom is much the lighter. Reactants and products are each at their lowest found, and apart, from runs that aren't among those timed here. For a metal complex that any cycle doses, a whole silane, H2, O2, O3 and N2O, that is only among the forms in which it lands from the gas. Atoms count as bonded within 1.22 times the sum of their covalent radii plus 0.1 Å, and hollows of different stacking aren't told apart.", "search": "The learned potential PET-MAD began 36 scans and 80 guesses with the bonds half made, and refined the lowest. Another learned potential climbed from 32 copies of the lowest tops. DFT tried 2 of the lowest paths, and a lower one may exist. Moves between sites and conformers are taken to be faster than the step. One calculator jumped between all these structures, which is the likely cause of any warning on its trajectory's energy.", "known_errors": ["Against 15 barriers of small molecules on Ru, Rh, Ir and NiAl, derived from measurements (three are those of functionals that match molecular beams, one of them RPBE), the mean absolute error was 0.41 eV (46% of the mean size) in rev-vdW-DF2, 0.50 (55%) in r²SCAN+rVV10, 0.35 (39%) in optB88-vdW and 0.16 (18%) in RPBE. On average rev-vdW-DF2 put the 7 from the gas 0.56 eV (77%) too low, the 5 splittings on the surface 0.29 eV (31%) too low and the 3 recombinations 0.28 eV (22%) too high. In rev-vdW-DF2, 29 differences between them of over 0.2 eV (0.87 on average) were 58% off, and 86% had the right sign. So rev-vdW-DF2 missed our pass mark (0.2 eV and 25%, with differences under 50% off and 85% right in sign). RPBE met it. Trends between faces are barely tested. No measured case had a halogen, a precursor or a large ligand, or was on Mo or a silicide.", "In all 26 whole reactions that were checked against tabulated enthalpies (of metal halides, carbonyls and RuO₄), all four methods put the way from the gaseous precursor to the film too far uphill, by a mean 1.6 to 1.9 eV a molecule (47% to 57% of the mean size). Their spread doesn't show this error, and how it's shared among the steps is unknown.", "A random 162 steps were searched again on PET-MAD alone, about three times as hard and from another seed. In rev-vdW-DF2 its top was over 0.1 eV lower (about 14% of a typical barrier) in 24, and that much higher in 11. Only 10 of the lower ones were converged saddles that lead to the products, and those were at most 0.5 eV lower.", "As a test of the program alone, VASP made r²SCAN+rVV10 single points on the same structures for 1099 steps of smaller fragments without spin. Its barriers differed from our DFT code's by a mean 0.004 eV (0.6% of their mean size), and by at most 0.03."], "outcome": "On the lowest proposed path DFT couldn't converge this step's saddle, so the barrier is only an estimate, which may be too high or too low. The top is no stationary point: DFT relaxed it with its reacting coordinates held where PET-MAD's path was highest, and with springs on any other bond within the adsorbate that was about to part. ", "reaction_energy_eV": {"rev-vdW-DF2": 0.79, "r²SCAN+rVV10": 0.86, "optB88-vdW": 0.8, "RPBE": 0.5, "range": "0.36 eV, 49% of their mean size (0.07 eV without RPBE)", "signs": "agree"}, "in_rev-vdW-DF2": {"apart": {"NbBr5*": "Nb to 2 Nb and 5 Si; Br to 1 Nb (×2); Br to 1 Si (×2)", "H*": "H to 1 Nb and 1 Si", "NbBr4*": "Nb to 2 Nb and 5 Si; Br to 1 Si (×2); Br to 1 Nb (×2)", "HBr*": "no bond to the slab"}, "at_the_top": {"bonds_to_the_slab_Å": {"Nb1–Si(s)": [2.59, 2.67, 2.7, 2.87], "Nb1–Nb(s)": [3.04, 3.48], "Br2–Nb(s)": [2.63], "Br3–Si(s)": [2.42], "Br5–Si(s)": [2.48], "Br5–Nb(s)": [3.07], "Br6–Si(s)": [2.36], "H7–Nb(s)": [2.1, 2.25]}, "own_bonds_Å": {"Nb1–Br2": 2.79, "Nb1–Br3": 2.85, "Nb1–Br4": 2.58, "Nb1–Br6": 2.99, "Br5–H7": 1.72}, "bader_charge_e": -1.39, "bader_charges_e": {"Nb1": 1.22, "Br2": -0.46, "Br3": -0.53, "Br4": -0.5, "Br5": -0.36, "Br6": -0.56, "H7": -0.19}, "work_function_eV": {"clean": 4.98, "with_it": 5.29}, "d_band_centre_of_the_bonded_atoms_when_clean_eV": 0.63, "largest_move_of_a_slab_atom_Å": 0.53, "wavenumbers_cm-1": "544i 151i 57i 36 43 50 58 61 74 75 104 108 120 135 152 164 176 188 228 498 807", "structure_Å": "Nb1 0.00 0.00 1.14; Br2 -2.54 -0.81 1.94; Br3 0.35 -2.54 2.38; Br4 -0.35 1.26 3.37; Br5 0.97 4.35 2.06; Br6 2.75 0.41 2.24; H7 0.13 4.44 0.56; Si(s) 0.06 0.26 -1.51; Nb(s) 0.84 2.87 -0.63; Nb(s) -2.32 -0.75 -0.68; Si(s) 1.87 -1.26 -0.64; Si(s) -0.29 -2.45 0.05; Si(s) -1.53 1.79 0.08; Si(s) 1.84 5.40 -0.01; Si(s) 2.84 1.33 0.07; Nb(s) -0.52 5.70 -1.18"}}, "notes": ["Past the top further bonds part, to give NbBr3* + HBr* + Br*, so the path doesn't end at the equation's products, and any backward rate follows only from detailed balance."], "run_times": ["a search for a fragment's poses with the learned potential PET-MAD (93 atoms): 1,424 s on 16 vCPUs (Intel Xeon).", "a search for a step's saddles with the learned potential PET-MAD (94 atoms): 3,370 s on 16 vCPUs (AMD EPYC).", "rev-vdW-DF2 search for a saddle and its ends in our DFT code, with the learned potential PET-MAD choosing the steps (94 atoms): 5,104 s on 16 vCPUs (AMD EPYC).", "rev-vdW-DF2 relaxation of a slab in our DFT code (87 atoms): 33 s on 16 vCPUs (AMD EPYC).", "rev-vdW-DF2 single point on a slab in our DFT code, with a search for lower electronic states, 3 runs (87 to 94 atoms): 16 to 315 s each on 16 vCPUs (AMD EPYC, Intel Xeon).", "r²SCAN+rVV10 single point on a slab in our DFT code, with a search for lower electronic states, 2 runs (87 to 94 atoms): 89 to 193 s each on 16 vCPUs (AMD EPYC).", "optB88-vdW single point on a slab in our DFT code, with a search for lower electronic states, 2 runs (87 to 94 atoms): 48 to 63 s each on 16 vCPUs (AMD EPYC).", "RPBE single point on a slab in our DFT code, with a search for lower electronic states, 2 runs (87 to 94 atoms): 24 to 45 s each on 16 vCPUs (AMD EPYC).", "searches for saddles and their ends with a learned potential, and not DFT (94 atoms): 8 s on one shared H100.", "rev-vdW-DF2 force constants of an adsorbate by finite differences in our DFT code, 2 runs (94 atoms): 239 to 315 s each on 16 vCPUs (AMD EPYC)."]}